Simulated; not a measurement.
{"formula": "C12H10Co2O11S2", "space_group": "C2/c", "property": "electric field gradients and quadrupole couplings", "method": {"name": "r²SCAN+rVV10", "program": "dft", "known_error": "In our tests on 74 crystals, none a known magnet or with a U, 83 quadrupole couplings lay typically 10% from the measured ones, but small ones can be far off, and in four salts with nearly degenerate d orbitals Fe's Mössbauer splittings were mostly 1.6 to 3 times too large."}, "notes": ["The gradients are for atoms at rest. Vzz is the tensor's principal value of largest size. A coupling is the size of eQVzz/h, for the isotope's tabulated quadrupole moment Q (Stone, IAEA, INDC(NDS)-0833, 2021). A site's number counts its element's sites in the structure's order.", "The gradients are those of the magnetic state, whose order, uneven filling of the orbitals or slight distortion can give a site a gradient or an asymmetry that the structure's symmetry forbids. Where it makes a site's atoms differ, the largest is given. An NQR line leaves out the hyperfine field of that order, which would split it.", "Our tests had no ²H. Where water or a CH₃, NH₃ or NH₄ group turns, a measured coupling is an average, and can be far smaller.", "The remaining notes are on the crystal's structure and ground state.", "Without a U, the gap in r²SCAN+rVV10 of a compound with moments on an open d shell can be several times too narrow.", "r²SCAN+rVV10 can choose the wrong magnetic order, or give one to a crystal that really has none."], "caution": "Some of these results are doubtful; see the notes after them.", "values": {"sites": {"Co": {"Vzz_1e21_V_per_m2": 9.87, "asymmetry": 0.89, "Vzz_axis": "at 53° to its shortest bond (to O)", "isotope": "59Co", "quadrupole_coupling_size_MHz": 100, "highest_NQR_line_MHz": 19.6}, "H1": {"Vzz_1e21_V_per_m2": 3.75, "asymmetry": 0.12, "isotope": "2H", "quadrupole_coupling_size_MHz": 0.259, "highest_NQR_line_MHz": 0.202}, "H2": {"Vzz_1e21_V_per_m2": 3.41, "asymmetry": 0.12, "isotope": "2H", "quadrupole_coupling_size_MHz": 0.235, "highest_NQR_line_MHz": 0.184}, "H3": {"Vzz_1e21_V_per_m2": 2.76, "asymmetry": 0.12, "isotope": "2H", "quadrupole_coupling_size_MHz": 0.191, "highest_NQR_line_MHz": 0.149}, "H4": {"Vzz_1e21_V_per_m2": 2.87, "asymmetry": 0.05, "isotope": "2H", "quadrupole_coupling_size_MHz": 0.199, "highest_NQR_line_MHz": 0.151}, "H5": {"Vzz_1e21_V_per_m2": 2.8, "asymmetry": 0.04, "isotope": "2H", "quadrupole_coupling_size_MHz": 0.193, "highest_NQR_line_MHz": 0.147}, "C1": {"Vzz_1e21_V_per_m2": 3.37, "asymmetry": 0.46}, "C2": {"Vzz_1e21_V_per_m2": 3.67, "asymmetry": 0.5}, "C3": {"Vzz_1e21_V_per_m2": -2.01, "asymmetry": 0.18}, "C4": {"Vzz_1e21_V_per_m2": -1.89, "asymmetry": 0.43}, "C5": {"Vzz_1e21_V_per_m2": 2.7, "asymmetry": 0.2}, "C6": {"Vzz_1e21_V_per_m2": 2.89, "asymmetry": 0.23}, "O1": {"Vzz_1e21_V_per_m2": -9.5, "asymmetry": 0.89, "isotope": "17O", "quadrupole_coupling_size_MHz": 5.88, "highest_NQR_line_MHz": 1.58}, "O2": {"Vzz_1e21_V_per_m2": -14.1, "asymmetry": 0.69, "isotope": "17O", "quadrupole_coupling_size_MHz": 8.72, "highest_NQR_line_MHz": 2.43}, "O3": {"Vzz_1e21_V_per_m2": -13.0, "asymmetry": 0.76, "isotope": "17O", "quadrupole_coupling_size_MHz": 8.02, "highest_NQR_line_MHz": 2.21}, "O4": {"Vzz_1e21_V_per_m2": -12.9, "asymmetry": 0.8, "isotope": "17O", "quadrupole_coupling_size_MHz": 7.96, "highest_NQR_line_MHz": 2.18}, "O5": {"Vzz_1e21_V_per_m2": -11.9, "asymmetry": 0.73, "isotope": "17O", "quadrupole_coupling_size_MHz": 7.4, "highest_NQR_line_MHz": 2.05}, "O6": {"Vzz_1e21_V_per_m2": -13.3, "asymmetry": 0.4, "isotope": "17O", "quadrupole_coupling_size_MHz": 8.2, "highest_NQR_line_MHz": 2.39}, "S": {"Vzz_1e21_V_per_m2": 15.6, "asymmetry": 0.41, "isotope": "33S", "quadrupole_coupling_size_MHz": 26.1, "highest_NQR_line_MHz": 13.4}}}, "structure": {"cell": {"a": 19.679, "b": 7.397, "c": 10.599, "beta": 102.58}, "sites": [["Co", "8f", 0.0069, 0.1764, 0.0841], ["H", "8f", 0.0302, 0.3154, 0.6449], ["H", "8f", 0.0344, 0.4396, 0.917], ["H", "8f", 0.041, 0.0637, 0.759], ["H", "8f", 0.1787, 0.4516, 0.0301], ["H", "8f", 0.1838, 0.0794, 0.9328], ["C", "8f", 0.1088, 0.3466, 0.3075], ["C", "8f", 0.1198, 0.0929, 0.6229], ["C", "8f", 0.1818, 0.3995, 0.3558], ["C", "8f", 0.1915, 0.0753, 0.6091], ["C", "8f", 0.2102, 0.4943, 0.467], ["C", "8f", 0.2171, 0.0101, 0.0131], ["O", "4e", 0, 0.0186, 0.25], ["O", "8f", 0.0136, 0.3194, 0.919], ["O", "8f", 0.0684, 0.3563, 0.3863], ["O", "8f", 0.0718, 0.023, 0.5329], ["O", "8f", 0.0919, 0.2918, 0.1924], ["O", "8f", 0.1077, 0.1723, 0.7205], ["S", "8f", 0.2438, 0.3288, 0.2759]], "relaxed_in": "r²SCAN+rVV10", "starting_structure": "a measured one from the Crystallography Open Database"}, "ground_state": {"method": "r²SCAN+rVV10", "program": "dft", "energy_above_hull_meV_per_atom": 159, "magnetic_order": "ferromagnetic", "kind_of_order_is_decided_in_this_method": false}, "notes_on_the_results": {"notes": ["By Löwdin's projections, Co's d orbitals hold 7.25 electrons, and dxy + dx²−y² − (dxz + dyz)/2 − dz² is +0.37, with z along the axis of Vzz. These counts move charge from anions to cations, so they compare only between sites with like neighbours, and to about 0.03 electron. A positive imbalance makes Vzz more positive, but uneven p orbitals, which aren't counted, often outweigh it.", "Where the asymmetry is near 1, Vzz's sign and axis say little.", "The remaining notes are on the crystal's structure and ground state.", "The magnetic order is undecided, since the lowest states are too close to rank with confidence."]}, "run_times": {"this_property": ["r²SCAN+rVV10 single point with electric field gradients (74 atoms, 72 k-points, spin-polarised): 3.2 min on 16 vCPUs (AMD EPYC).", "r²SCAN+rVV10 single point (74 atoms, 72 k-points, spin-polarised): 4.7 min on 16 vCPUs (AMD EPYC).", "Together these used 2.1 vCPU-hours."]}}